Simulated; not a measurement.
{"formula": "Sr3CaNi2W2O12", "space_group": "P1", "property": "infrared spectrum", "method": {"name": "r²SCAN+U (U = 2.4 eV on Ni and 3 eV on W), from the harmonic vibrations at Γ and the Born charges, with those charges from Berry phases, and with the electronic permittivity in HSE06", "program": "dft", "known_error": "In our tests of r²SCAN on 200 measured infrared and Raman lines of 41 crystals, half of the frequencies were within 1.6% and nine in ten within 7%, soft ones worst, but no intensity was compared with a measurement; none of those tests was on a magnet."}, "notes": ["In our tests HSE06's electronic permittivity was 5% below the measured one in MnO, and 7 to 25% below PBEsol+U's in four oxides.", "By symmetry, the optical modes are 57A, seen in both Raman and infrared spectra.", "Only a few kinds of bond are examined in naming a mode's motion, so it may also stretch others.", "The lines are at their harmonic, transverse frequencies. Stability away from Γ wasn't calculated. Intensities are areas, averaged over directions and for a mole of the formula as it's written. A relative one has the largest as 100. Only the main shares of the kinetic energy are given.", "The values leave out spin–orbit coupling.", "The remaining notes are on the crystal's structure and ground state.", "In our tests on oxides of divalent Mn or Ni, the gap in r²SCAN with a U was mostly too narrow, by up to 1.8 eV.", "r²SCAN+U can choose the wrong magnetic order, or give one to a crystal that really has none."], "caution": "Some of these results are doubtful; see the notes after them.", "structure": {"cell": {"a": 5.553, "b": 5.56, "c": 7.855, "alpha": 90.08, "beta": 90.03, "gamma": 90}, "sites": [["Sr", "1a", 0, 0, 0], ["Sr", "1a", 0.009, 0.0439, 0.5013], ["Sr", "1a", 0.5072, 0.5047, 0.0009], ["Ca", "1a", 0.5015, 0.5581, 0.4992], ["Ni", "1a", 0.0055, 0.5227, 0.7491], ["Ni", "1a", 0.5053, 0.0252, 0.2519], ["W", "1a", 0.0039, 0.523, 0.2538], ["W", "1a", 0.5072, 0.0241, 0.748], ["O", "1a", 0.0574, 0.5174, 0.0118], ["O", "1a", 0.2194, 0.7913, 0.2767], ["O", "1a", 0.2373, 0.81, 0.7276], ["O", "1a", 0.2786, 0.3185, 0.2933], ["O", "1a", 0.3039, 0.2991, 0.7086], ["O", "1a", 0.4516, 0.0422, 0.9896], ["O", "1a", 0.5579, 0.9927, 0.5085], ["O", "1a", 0.7178, 0.7543, 0.7816], ["O", "1a", 0.7388, 0.7382, 0.2201], ["O", "1a", 0.7782, 0.233, 0.7716], ["O", "1a", 0.7967, 0.2511, 0.2277], ["O", "1a", 0.9328, 0.5263, 0.4924]], "relaxed_in": "r²SCAN+U (U = 2.4 eV on Ni and 3 eV on W)", "starting_structure": "a calculated one from the Materials Project"}, "values": {"infrared_active_lines": 57, "strongest_line_cm-1": 621, "its_intensity_km_per_mol": 2472, "total_intensity_km_per_mol": 20206, "highest_polar_longitudinal_frequency_cm-1": 843, "lines": [{"frequency_cm-1": 80, "symmetry": "A", "relative_intensity": 0, "raman_active": true, "kinetic_energy": "O 46%, Sr 44%"}, {"frequency_cm-1": 84, "symmetry": "A", "relative_intensity": 1, "raman_active": true, "kinetic_energy": "W 41%, Sr 32%"}, {"frequency_cm-1": 89, "symmetry": "A", "relative_intensity": 0, "raman_active": true, "kinetic_energy": "W 45%, Sr 40%"}, {"frequency_cm-1": 97, "symmetry": "A", "relative_intensity": 0, "raman_active": true, "kinetic_energy": "O 53%, Sr 30%"}, {"frequency_cm-1": 106, "symmetry": "A", "relative_intensity": 2, "raman_active": true, "kinetic_energy": "Sr 70%"}, {"frequency_cm-1": 125, "symmetry": "A", "relative_intensity": 0, "raman_active": true, "kinetic_energy": "O 58%, Sr 35%"}, {"frequency_cm-1": 130, "symmetry": "A", "relative_intensity": 0, "raman_active": true, "kinetic_energy": "Sr 49%, O 34%"}, {"frequency_cm-1": 136, "symmetry": "A", "relative_intensity": 7, "raman_active": true, "kinetic_energy": "Sr 51%, O 30%"}, {"frequency_cm-1": 137, "symmetry": "A", "relative_intensity": 3, "raman_active": true, "kinetic_energy": "Sr 39%, O 28%, W 17%"}, {"frequency_cm-1": 144, "symmetry": "A", "relative_intensity": 0, "raman_active": true, "kinetic_energy": "W 59%"}, {"frequency_cm-1": 151, "symmetry": "A", "relative_intensity": 12, "raman_active": true, "kinetic_energy": "Ca 30%, Sr 28%, W 18%"}, {"frequency_cm-1": 152, "symmetry": "A", "relative_intensity": 2, "raman_active": true, "kinetic_energy": "Sr 45%, Ca 24%, O 15%"}, {"frequency_cm-1": 154, "symmetry": "A", "relative_intensity": 8, "raman_active": true, "kinetic_energy": "Sr 59%, O 16%"}, {"frequency_cm-1": 157, "symmetry": "A", "relative_intensity": 2, "raman_active": true, "kinetic_energy": "Sr 67%, O 16%"}, {"frequency_cm-1": 160, "symmetry": "A", "relative_intensity": 10, "raman_active": true, "kinetic_energy": "Sr 59%"}, {"frequency_cm-1": 166, "symmetry": "A", "relative_intensity": 10, "raman_active": true, "kinetic_energy": "Sr 40%, Ca 31%"}, {"frequency_cm-1": 186, "symmetry": "A", "relative_intensity": 2, "raman_active": true, "kinetic_energy": "Sr 42%, Ca 28%, O 27%"}, {"frequency_cm-1": 193, "symmetry": "A", "relative_intensity": 3, "raman_active": true, "kinetic_energy": "Ca 40%, Sr 31%, O 24%"}, {"frequency_cm-1": 210, "symmetry": "A", "relative_intensity": 1, "raman_active": true, "kinetic_energy": "Ni 69%, O 22%"}, {"frequency_cm-1": 221, "symmetry": "A", "relative_intensity": 0, "raman_active": true, "kinetic_energy": "O 53%, Ni 30%"}, {"frequency_cm-1": 227, "symmetry": "A", "relative_intensity": 2, "raman_active": true, "kinetic_energy": "O 62%, Ni 24%"}, {"frequency_cm-1": 237, "symmetry": "A", "relative_intensity": 22, "raman_active": true, "kinetic_energy": "Ni 74%"}, {"frequency_cm-1": 242, "symmetry": "A", "relative_intensity": 3, "raman_active": true, "kinetic_energy": "Ni 62%, O 20%"}, {"frequency_cm-1": 244, "symmetry": "A", "relative_intensity": 26, "raman_active": true, "kinetic_energy": "Ni 62%, O 29%"}, {"frequency_cm-1": 248, "symmetry": "A", "relative_intensity": 1, "raman_active": true, "kinetic_energy": "O 78%"}, {"frequency_cm-1": 252, "symmetry": "A", "relative_intensity": 20, "raman_active": true, "kinetic_energy": "Ni 74%"}, {"frequency_cm-1": 266, "symmetry": "A", "relative_intensity": 1, "raman_active": true, "kinetic_energy": "O 88%"}, {"frequency_cm-1": 271, "symmetry": "A", "relative_intensity": 3, "raman_active": true, "kinetic_energy": "O 80%"}, {"frequency_cm-1": 277, "symmetry": "A", "relative_intensity": 1, "raman_active": true, "kinetic_energy": "O 82%"}, {"frequency_cm-1": 288, "symmetry": "A", "relative_intensity": 19, "raman_active": true, "kinetic_energy": "O 82%"}, {"frequency_cm-1": 291, "symmetry": "A", "relative_intensity": 4, "raman_active": true, "kinetic_energy": "O 80%"}, {"frequency_cm-1": 306, "symmetry": "A", "relative_intensity": 49, "raman_active": true, "kinetic_energy": "O 73%, W 18%"}, {"frequency_cm-1": 313, "symmetry": "A", "relative_intensity": 47, "raman_active": true, "kinetic_energy": "O 76%"}, {"frequency_cm-1": 317, "symmetry": "A", "relative_intensity": 55, "raman_active": true, "kinetic_energy": "O 82%, W 15%"}, {"frequency_cm-1": 328, "symmetry": "A", "relative_intensity": 77, "raman_active": true, "kinetic_energy": "O 81%, W 16%"}, {"frequency_cm-1": 335, "symmetry": "A", "relative_intensity": 96, "raman_active": true, "kinetic_energy": "O 81%, W 16%"}, {"frequency_cm-1": 387, "symmetry": "A", "relative_intensity": 1, "raman_active": true, "kinetic_energy": "O 78%"}, {"frequency_cm-1": 393, "symmetry": "A", "relative_intensity": 0, "raman_active": true, "kinetic_energy": "O 93%"}, {"frequency_cm-1": 395, "symmetry": "A", "relative_intensity": 2, "raman_active": true, "kinetic_energy": "O 84%"}, {"frequency_cm-1": 412, "symmetry": "A", "relative_intensity": 0, "raman_active": true, "kinetic_energy": "O 98%"}, {"frequency_cm-1": 444, "symmetry": "A", "relative_intensity": 0, "raman_active": true, "kinetic_energy": "O 97%"}, {"frequency_cm-1": 451, "symmetry": "A", "relative_intensity": 0, "raman_active": true, "kinetic_energy": "O 96%"}, {"frequency_cm-1": 454, "symmetry": "A", "relative_intensity": 0, "raman_active": true, "kinetic_energy": "O 98%"}, {"frequency_cm-1": 463, "symmetry": "A", "relative_intensity": 0, "raman_active": true, "kinetic_energy": "O 95%"}, {"frequency_cm-1": 480, "symmetry": "A", "relative_intensity": 0, "raman_active": true, "kinetic_energy": "O 100%"}, {"frequency_cm-1": 591, "symmetry": "A", "relative_intensity": 0, "raman_active": true, "kinetic_energy": "O 96%", "motion": "stretches W–O"}, {"frequency_cm-1": 594, "symmetry": "A", "relative_intensity": 82, "raman_active": true, "kinetic_energy": "O 98%", "motion": "stretches W–O"}, {"frequency_cm-1": 599, "symmetry": "A", "relative_intensity": 3, "raman_active": true, "kinetic_energy": "O 97%", "motion": "stretches W–O"}, {"frequency_cm-1": 607, "symmetry": "A", "relative_intensity": 89, "raman_active": true, "kinetic_energy": "O 97%", "motion": "stretches W–O"}, {"frequency_cm-1": 610, "symmetry": "A", "relative_intensity": 10, "raman_active": true, "kinetic_energy": "O 98%", "motion": "stretches W–O"}, {"frequency_cm-1": 614, "symmetry": "A", "relative_intensity": 8, "raman_active": true, "kinetic_energy": "O 97%", "motion": "stretches W–O"}, {"frequency_cm-1": 616, "symmetry": "A", "relative_intensity": 20, "raman_active": true, "kinetic_energy": "O 99%", "motion": "stretches W–O"}, {"frequency_cm-1": 621, "symmetry": "A", "relative_intensity": 100, "raman_active": true, "kinetic_energy": "O 97%", "motion": "stretches W–O"}, {"frequency_cm-1": 628, "symmetry": "A", "relative_intensity": 2, "raman_active": true, "kinetic_energy": "O 96%", "motion": "stretches W–O"}, {"frequency_cm-1": 750, "symmetry": "A", "relative_intensity": 1, "raman_active": true, "kinetic_energy": "O 99%", "motion": "stretches W–O"}, {"frequency_cm-1": 824, "symmetry": "A", "relative_intensity": 0, "raman_active": true, "kinetic_energy": "O 100%", "motion": "stretches W–O"}, {"frequency_cm-1": 843, "symmetry": "A", "relative_intensity": 0, "raman_active": true, "kinetic_energy": "O 100%", "motion": "stretches W–O"}]}, "ground_state": {"method": "r²SCAN+U", "program": "dft", "energy_above_hull_meV_per_atom": 10, "magnetic_order": "antiferromagnetic"}, "notes_on_the_results": {"notes": ["The second strongest line, at 335 cm⁻¹, is 96% as strong as the strongest, so a small error could make them change places.", "The Born charges, as means over directions and each element's atoms, are 2.55 for Sr, 2.53 for Ca, 2.56 for Ni, 7.37 for W and −2.50 for O. A line's dipole needn't follow from the mean Born charges, since their principal values run from −4.20 to −1.61 for O."]}, "run_times": {"this_property": ["r²SCAN+U finite-difference Γ-point phonons with their ground state (40 atoms, 16 k-points, spin-polarised): 1.9 h on 16 vCPUs (Intel Xeon).", "r²SCAN+U single point with Berry-phase polarisation, 121 runs (40 atoms, 36 k-points, spin-polarised): 31 s to 2.5 min each on 16 vCPUs, summing to 2.4 h.", "HSE06 single point (40 atoms, 8 k-points, spin-polarised): 4.2 min on 16 vCPUs (Intel Xeon).", "HSE06 DFPT permittivity and Born charges with their ground state (40 atoms, 8 k-points, further k-points of its own for the field's response, spin-polarised): 31 min on 32 vCPUs (Intel Xeon).", "Together these used 86 vCPU-hours."]}}